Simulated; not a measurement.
{"formula": "KNa2AuO2", "space_group": "Pnnm", "property": "orbital make-up of the electronic states", "method": {"name": "r²SCAN, with Löwdin's projections of the states", "program": "our DFT code", "known_error": "In our tests on 61 crystals, our DFT code and VASP agreed within 0.05 eV on a centre and 1 point on a share nine times in ten, but another choice of orbitals often changes a share by 10 to 60% of itself, and typically moves a centre by 0.1 eV, or by 0.3 for an early metal's d and 0.7 for a metal's p."}, "notes": ["Our DFT code projects the states on free atoms' orbitals, made orthogonal by Löwdin's method, and our own script averages over energy, so counts and shares are approximate.", "A shell's centre is the mean energy of the middle 80% of its filled states, over all its element's atoms, and its marks are the means around their 10% and 90% points. Its count includes its share of the bonds, so a formally empty shell has one too.", "What a shell has below the lowest energy that is counted, as in the 2s bands of N, O and F, is left out, so its count can be short.", "Energies are from the valence-band top, and states are counted down to −12 eV, or −17 for K 3p. A shell may have gaps between its marks, so its centre is a mean and needn't be a level. Weight in a distant band can pull a mark far out, and the centre too.", "The shares of the highest filled and the lowest empty state are means over any states that are degenerate with them. Those within 0.3 eV can differ, since a flatter band nearby can outweigh that state.", "These states are calculated without spin–orbit coupling, which would split Au 5d.", "The remaining notes are on the crystal's structure and ground state.", "In our tests on compounds of Rh, Ir, Pd, Pt or Au with oxygen or a halogen, the gap in r²SCAN was typically 30 to 50% narrower than HSE06's, which may itself be too wide.", "With spin–orbit coupling a gap in r²SCAN is usually too narrow, so it needn't be nearer the real one than the gap without."], "caution": "Some of these results are doubtful; see the notes after them.", "structure": {"cell": {"a": 5.476, "b": 10.006, "c": 3.914}, "sites": [["K", "2a", 0, 0, 0], ["Na", "4g", 0.4104, 0.2304, 0], ["Au", "2c", 0, 0.5, 0], ["O", "4g", 0.249, 0.6477, 0]], "relaxed_in": "r²SCAN", "starting_structure": "a measured one from the Crystallography Open Database"}, "values": {"filled_shells": {"K 3p": {"electrons_per_atom": 6.0, "centre_eV": -13.19, "lower_mark_eV": -13.4, "upper_mark_eV": -13.1}, "Au 5d": {"electrons_per_atom": 9.4, "centre_eV": -3.2, "lower_mark_eV": -4.4, "upper_mark_eV": -0.9}, "O 2p": {"electrons_per_atom": 5.2, "centre_eV": -1.76, "lower_mark_eV": -4.4, "upper_mark_eV": -0.1}}, "shares_within_0.3_eV_of_the_valence_band_top_percent": {"O 2p": 69, "Au 5d": 27, "the rest": 4}, "shares_within_0.3_eV_of_the_conduction_band_bottom_percent": {"O 2p": 15, "Au 5d": 11, "the rest": 74}, "shares_of_the_highest_filled_state_percent": {"O 2p": 73, "Au 5d": 25, "the rest": 2}, "shares_of_the_lowest_empty_state_percent": {"O 2p": 16, "Au 5d": 15, "the rest": 69}}, "ground_state": {"method": "r²SCAN", "program": "our DFT code", "energy_above_hull_meV_per_atom": 0, "magnetic_order": "none"}, "notes_on_the_results": {"notes": ["The highest energy at which K 3p holds most of the states is −12.99 eV, and the next band begins 7.95 eV above that.", "The rest of the states lies in shells that aren't named, such as most elements' outer s, or in no orbital, as between the atoms. At the conduction-band bottom it is so large that the named shells are a poor description. Most metals' empty p shells aren't projected on, so their neighbours' counts and shares take in part of that weight."]}, "run_times": {"this_property": ["Our DFT code, r²SCAN single point with density of states (12 atoms, 105 k-points, 840-point k-mesh for the density of states): 17 s on 16 vCPUs (AMD EPYC)."]}}